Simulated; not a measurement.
{"formula": "Ag3RuO4", "space_group": "P-1", "property": "effective masses", "method": {"name": "r²SCAN without spin–orbit coupling or phonons, as the bare bands' conductivity masses, averaged over each edge's carriers at 300 K", "program": "The DFT code and BoltzTraP2 26.3.1"}, "notes": ["A carrier's mass is the harmonic mean over directions.", "The distance to the next band is the least at one k-point, among the states within 0.1 eV of the edge.", "The moments are held in their order, which a real crystal may have lost at 300 K. Another order, even of nearly the same energy, can halve or double a heavy mass.", "Values are capped at 50 mₑ. A heavier mass is only rough, and the interpolation's noise can make it far too light.", "The remaining notes are on the crystal's structure and ground state.", "r²SCAN can choose the wrong magnetic order, or give one to a crystal that really has none."], "caution": "Some of these results are doubtful; see the notes after them.", "values": {"electron_mass_mₑ": 4.3, "electron_masses_by_direction_mₑ": {"at 24° from [111]": 3.1, "at 15° from [1−1−1]": 4.5, "at 3° from [01−1]": 6.5}, "electron_density_of_states_mass_mₑ": 2.7, "effective_density_of_conduction_states_at_300_K_per_cm3": 1.1e+20, "distance_to_the_next_conduction_band_of_its_spin_eV": 0.0, "hole_mass_mₑ": 27, "hole_masses_by_direction_mₑ": {"at 6° from [011]": 13, "at 7° from the normal to the bc plane": 44, "at 18° from [01−1]": "over 50"}, "hole_density_of_states_mass_mₑ": 7.6, "effective_density_of_valence_states_at_300_K_per_cm3": 5.2e+20, "distance_to_the_next_valence_band_of_its_spin_eV": 0.03}, "structure": {"cell": {"a": 8.975, "b": 9.061, "c": 12.087, "alpha": 103.61, "beta": 108.19, "gamma": 104.89}, "sites": [["Ag", "1a", 0, 0, 0], ["Ag", "1e", 0.5, 0.5, 0], ["Ag", "1f", 0.5, 0, 0.5], ["Ag", "1g", 0, 0.5, 0.5], ["Ag", "2i", 0.0414, 0.0493, 0.7388], ["Ag", "2i", 0.0923, 0.2975, 0.2342], ["Ag", "2i", 0.1349, 0.3696, 0.0085], ["Ag", "2i", 0.1359, 0.882, 0.5109], ["Ag", "2i", 0.1501, 0.3992, 0.7527], ["Ag", "2i", 0.1875, 0.691, 0.2406], ["Ag", "2i", 0.2818, 0.7973, 0.7211], ["Ag", "2i", 0.2853, 0.0212, 0.2517], ["Ag", "2i", 0.4282, 0.4358, 0.22], ["Ag", "2i", 0.4379, 0.1452, 0.7349], ["Ru", "2i", 0.253, 0.2815, 0.5175], ["Ru", "2i", 0.2645, 0.7357, 0.9846], ["Ru", "2i", 0.3742, 0.0981, 0.9993], ["Ru", "2i", 0.3981, 0.6213, 0.4996], ["O", "2i", 0.0332, 0.2726, 0.4241], ["O", "2i", 0.08, 0.5655, 0.8577], ["O", "2i", 0.14, 0.7809, 0.0826], ["O", "2i", 0.1903, 0.6006, 0.3915], ["O", "2i", 0.2008, 0.8825, 0.8923], ["O", "2i", 0.2029, 0.0607, 0.4209], ["O", "2i", 0.2098, 0.225, 0.6461], ["O", "2i", 0.2693, 0.1533, 0.1068], ["O", "2i", 0.2792, 0.1943, 0.8921], ["O", "2i", 0.319, 0.5244, 0.6069], ["O", "2i", 0.3522, 0.612, 0.0793], ["O", "2i", 0.3581, 0.3785, 0.409], ["O", "2i", 0.4196, 0.719, 0.8953], ["O", "2i", 0.4448, 0.8331, 0.6018], ["O", "2i", 0.4707, 0.9484, 0.0912], ["O", "2i", 0.4938, 0.3153, 0.6096]], "relaxed_in": "r²SCAN", "starting_structure": "a calculated one from the Materials Project"}, "ground_state": {"method": "r²SCAN", "program": "dft", "energy_above_hull_meV_per_atom": 23, "magnetic_order": "antiferromagnetic"}, "notes_on_the_results": {"notes": ["Holes: 12.7 mₑ at 6° from [011], 43.8 at 7° from the normal to the bc plane and 100 at 18° from [01−1], with a harmonic mean of 27.0. Their density-of-states mass, with all bands and valleys, is 7.57 mₑ. At the edge's own wavevector, the next band of its spin lies 0.11 eV lower. Among the states within 0.1 eV of the edge, that vertical distance falls to about 0.03 eV.", "The magnetic cell is twice as large as the crystal's primitive cell. That folds the bands, so the next band can be the same one, brought from another wavevector.", "The remaining notes are on the crystal's structure and ground state.", "The crystal's relaxation began in space group C2/c with 64 atoms in the primitive cell, and didn't keep that symmetry.", "Another structure of this formula, a measured one (COD 2014613) in space group P4_122, lies 7 meV per atom below the crystal.", "Without a U, the gap in r²SCAN of a compound with moments on an open d shell can be several times too narrow.", "The ground state leaves out spin–orbit coupling, which is strong on Ru, and can change or remove the moments, and with them the order and any gap."], "on_the_method": {"known_error": "We have no test on magnets or on bands as narrow as its electrons' and holes', whose masses depend strongly on the functional, and whose real carriers often hop as small polarons."}}, "run_times": {"this_property": ["r²SCAN single point with band energies, 18 runs (128 atoms, 64 k-points, spin-polarised): from 16 min (bands at 62 k-points) to 40 min (bands at 52 k-points) on 16 vCPUs (Intel Xeon), summing to 7.7 h.", "BoltzTraP2, band interpolation and Boltzmann transport (128 atoms, 62 bands, 282 irreducible k-points): 7 s on 4 vCPUs (AMD EPYC).", "Together these used 123 vCPU-hours."]}}